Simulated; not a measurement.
{"series": "Loss of Cl from ZrClₙ(NH2)₄₋ₙ as a radical, in the gas", "what_changes": "the number of Cl ligands, n", "about": "These values are gathered from the members' own records, and the series may have further members that aren't given here. A pair of members is compared in the methods that have both. The methods disagree on it if two put it in opposite orders, each by more than any stated margin, and it's otherwise too close to tell if one is within that margin. Signs are counted likewise. A percentage is null where the mean size is within the margin. Agreement between methods doesn't show that they're right.", "quantities": [{"quantity": "the reaction's enthalpy at 298 K, in kJ/mol", "methods_and_checks": ["Single points, in Gaussian bases, on PBE0-D3(BJ) structures, with shared vibrational and spin–orbit terms. CCSD(T) is in a triple-zeta basis, with MP2's correction to quadruple zeta. A member may never have been made. The check that follows covers only the members that are marked as within it. On 30 measured transition metals' bond enthalpies (nearly all to F, Cl or methyl, and none of them to Zr or Hf), ωB97M-V is off by a mean of 18 kJ/mol (4.8%), and passes the marks that were set beforehand."], "members": [{"member": "ZrCl(NH2)3", "ωB97M-V": 512.2, "PBE0-D3(BJ)": 502.6, "r²SCAN-D4": 507.0, "ωB97M(2)": 507.8, "CCSD(T)": 503.1}, {"member": "ZrCl2(NH2)2", "ωB97M-V": 495.8, "PBE0-D3(BJ)": 490.0, "r²SCAN-D4": 495.0, "ωB97M(2)": 492.7, "CCSD(T)": 488.6}, {"member": "ZrCl3(NH2)", "ωB97M-V": 480.9, "PBE0-D3(BJ)": 478.2, "r²SCAN-D4": 484.3, "ωB97M(2)": 479.1, "CCSD(T)": 475.4}, {"member": "ZrCl4", "ωB97M-V": 473.1, "PBE0-D3(BJ)": 473.3, "r²SCAN-D4": 481.3, "ωB97M(2)": 473.0, "CCSD(T)": 469.7}], "agreement": {"margin": 4.0, "all methods": {"on_each_member's_sign": {"agree": 4, "disagree": 0}, "on_each_pair's_order": {"agree": 5, "disagree": 0, "too_close_to_tell": 1}}, "PBE0-D3(BJ) against ωB97M-V": {"on_each_member's_sign": {"agree": 4, "disagree": 0}, "on_each_pair's_order": {"agree": 6, "disagree": 0}, "mean_difference": -4.48, "mean_absolute_difference_as_percent_of_the_mean_size": 0.9, "mean_absolute_difference_in_changes_between_members_as_percent_of_their_mean_size": 24.6}, "r²SCAN-D4 against ωB97M-V": {"on_each_member's_sign": {"agree": 4, "disagree": 0}, "on_each_pair's_order": {"agree": 5, "disagree": 0, "too_close_to_tell": 1}, "mean_difference": 1.4, "mean_absolute_difference_as_percent_of_the_mean_size": 0.9, "mean_absolute_difference_in_changes_between_members_as_percent_of_their_mean_size": 33.6}, "ωB97M(2) against ωB97M-V": {"on_each_member's_sign": {"agree": 4, "disagree": 0}, "on_each_pair's_order": {"agree": 6, "disagree": 0}, "mean_difference": -2.35, "mean_absolute_difference_as_percent_of_the_mean_size": 0.5, "mean_absolute_difference_in_changes_between_members_as_percent_of_their_mean_size": 10.7}, "CCSD(T) against ωB97M-V": {"on_each_member's_sign": {"agree": 4, "disagree": 0}, "on_each_pair's_order": {"agree": 6, "disagree": 0}, "mean_difference": -6.3, "mean_absolute_difference_as_percent_of_the_mean_size": 1.3, "mean_absolute_difference_in_changes_between_members_as_percent_of_their_mean_size": 14.2}}}, {"quantity": "the length of the bond that breaks, in Å", "methods_and_checks": ["Relaxed in PBE0-D3(BJ), in the DFT code. On 33 measured gas-phase bond lengths, PBE0-D3(BJ) is off by a mean of 0.009 Å (0.5%), and passes the marks that were set beforehand."], "members": [{"member": "ZrCl(NH2)3", "PBE0-D3(BJ)": 2.391}, {"member": "ZrCl2(NH2)2", "PBE0-D3(BJ)": 2.363}, {"member": "ZrCl3(NH2)", "PBE0-D3(BJ)": 2.344}, {"member": "ZrCl4", "PBE0-D3(BJ)": 2.316}]}]}